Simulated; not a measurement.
{"material": "amorphous Si₉₄Al₆ oxynitride with 38% N", "family": "silicate glasses and oxynitrides", "design": {"base": "Si", "second": "Al", "second_percent": 6, "third": null, "third_percent": 0, "fourth": null, "fourth_percent": 0, "nitrogen": 38}, "nominal_atomic_percent": {"Al": 2.26, "N": 23.69, "O": 38.65, "Si": 35.4}, "method": "One cell of this glass, which learned potentials quenched from the melt and DFT then relaxed. One cell's values scatter about the glass's. Springs kept the hot anions from pairing. So fast a quench leaves more disorder than a real glass has, and the composition may really crystallise or unmix. VASP then calculated the cells in r²SCAN+rVV10 at one k-point, without spin. A cell counts as relaxed if no force is over 0.15 eV/Å. A learned potential proposes how the ions follow a strain or a field, and directions in which it slides are pinned. That can leave one cell's modulus a fifth too high. The moduli are Voigt's averages, an upper bound. Neighbours are counted within 1.32 times the cation's usual distance to its three nearest anions, and their means are over the cations. The mean bond length averages each kind of bond's median. The formation energy is from the elements' crystals and molecules, whose runs had their own cutoff and k-meshes, with no correction. The electrons' responses are plain r²SCAN's. The spectrum is of independent electrons on a finer mesh, with the empty bands raised by HSE06's shift. Tauc's line is fitted where α is 30,000 to 200,000 per cm, and no gap is given where it ends well below the cells' lowest transitions. The index is at 633 nm, from ε∞ in a finite field, with that spectrum's dispersion.", "check_against_measurements": {"summary": "Against measurements on dense films and bulk glasses of oxides and oxynitrides, this method's mean error, and its root-mean-square error in a change, were: density 1% low and 5% (45 cases); Young's modulus 18% low and 21% (29 cases); index 1% high and 3% (34 cases); dielectric constant κ 3% low and 37% (76 cases); Tauc gap 13% low and 23% (31 cases, and 1 with no value). Over amorphous materials of all sorts, they were 1% high and 2% for 50 bond lengths, and 1% high and 13% for 53 coordination numbers. No formation energy or thermal conductivity was compared.", "properties": {"density": {"bar": "met", "least_change_taken_as_resolved": "12%"}, "Young's modulus": {"bar": "missed, with an error in a change of 21% (23% among films), against a bar of 11% and 64% for predicting no change", "least_change_taken_as_resolved": "26%"}, "refractive index": {"bar": "missed, with an error in a change of 4.1% among films, against a bar of 3.5% and 19% for predicting no change", "least_change_taken_as_resolved": "7%"}, "dielectric constant κ": {"bar": "missed, with an error in a change of 37% (45% among films), against a bar of 15% and 90% for predicting no change", "least_change_taken_as_resolved": "57%"}, "Tauc gap": {"bar": "missed, with an error in a change of 23%, against a bar of 9% and 39% for predicting no change", "least_change_taken_as_resolved": "26%"}, "mean bond length": {"bar": "missed, with an error in a change of 2.7% among films, against a bar of 2% and 22% for predicting no change", "least_change_taken_as_resolved": "4%"}, "mean coordination number": {"bar": "missed, with an error in a change of 13% (15% among films), against a bar of 10% and 69% for predicting no change", "least_change_taken_as_resolved": "17%"}}}, "atoms_in_the_cell": {"Al": 2, "N": 24, "O": 39, "Si": 36}, "density_g_per_cm3": 2.68, "youngs_modulus_gpa": 167.23, "mean_coordination": 4.0, "mean_bond_length_angstrom": 1.685, "formation_energy_ev_per_atom": -2.178, "bulk_modulus_gpa": 114.733, "shear_modulus_gpa": 66.515, "failures": [], "structure_from_the_learned_potential": {"cubic_cell_side_angstrom": 10.791, "positions_angstrom": {"Al": [[10.542, 0.279, 4.625], [7.217, 8.943, 6.047]], "N": [[1.092, 8.582, 9.64], [8.127, 5.565, 6.359], [9.994, 6.255, 8.649], [3.408, 8.308, 7.837], [6.227, 3.595, 10.591], [0.93, 7.659, 6.902], [5.232, 0.983, 0.257], [6.054, 7.386, 0.196], [5.782, 10.051, 6.696], [5.545, 1.927, 8.254], [10.239, 1.314, 6.067], [5.938, 2.045, 5.839], [3.504, 8.429, 0.303], [5.709, 5.891, 4.638], [0.053, 9.321, 1.78], [6.164, 5.301, 1.89], [0.443, 9.326, 4.663], [9.154, 9.313, 6.357], [3.874, 5.576, 0.213], [8.273, 5.754, 0.227], [4.325, 7.312, 2.474], [9.468, 0.526, 0.422], [6.118, 7.53, 6.796], [5.309, 9.689, 2.207]], "O": [[7.834, 0.79, 7.094], [4.194, 3.444, 1.723], [0.394, 2.17, 9.902], [2.6, 9.318, 2.857], [9.833, 4.034, 4.868], [6.089, 1.296, 2.983], [3.046, 10.559, 9.68], [7.587, 9.712, 10.201], [9.968, 3.762, 7.384], [1.71, 3.801, 8.339], [7.583, 1.44, 9.742], [9.435, 0.33, 3.292], [3.385, 7.466, 5.131], [1.197, 0.529, 3.435], [3.264, 5.211, 3.641], [1.544, 4.264, 0.118], [7.757, 7.53, 9.021], [9.014, 3.234, 0.266], [8.217, 5.614, 3.599], [5.422, 9.044, 9.069], [7.059, 9.039, 4.328], [10.02, 6.875, 5.002], [9.676, 7.913, 0.018], [9.615, 0.008, 8.631], [7.581, 7.69, 2.224], [0.174, 2.18, 1.697], [7.603, 10.239, 1.896], [1.28, 3.427, 5.852], [3.646, 3.194, 6.777], [2.613, 0.927, 1.311], [6.844, 3.504, 3.812], [4.287, 2.815, 4.149], [1.883, 6.237, 9.196], [2.011, 3.001, 3.047], [5.732, 4.654, 7.114], [8.017, 4.415, 8.826], [3.096, 2.338, 9.991], [2.702, 5.646, 6.713], [1.237, 6.808, 0.885]], "Si": [[10.481, 8.275, 5.764], [10.131, 2.084, 0.339], [9.298, 0.15, 7.022], [1.073, 9.597, 3.158], [5.084, 8.709, 7.487], [6.074, 2.008, 9.861], [8.953, 6.828, 9.86], [4.186, 6.522, 4.015], [4.473, 7.068, 0.719], [5.968, 0.358, 1.699], [7.876, 4.193, 10.419], [9.393, 10.445, 1.858], [5.819, 2.332, 4.205], [6.38, 5.939, 6.301], [3.491, 0.94, 10.705], [10.494, 3.049, 6.024], [0.427, 8.214, 0.436], [5.092, 4.42, 0.819], [6.695, 5.065, 3.505], [6.815, 8.997, 2.792], [6.225, 0.839, 7.006], [5.221, 3.108, 7.015], [3.842, 8.869, 1.995], [1.687, 3.121, 9.756], [2.829, 8.936, 9.509], [2.135, 5.759, 10.735], [0.688, 7.198, 8.548], [2.618, 7.291, 6.604], [7.129, 6.528, 1.192], [6.675, 8.435, 9.813], [3.433, 3.699, 3.147], [1.552, 1.673, 2.311], [2.335, 4.081, 6.888], [8.553, 0.151, 9.84], [9.12, 5.515, 4.938], [9.042, 5.035, 7.741]]}}, "structure_relaxed_by_dft": {"cubic_cell_side_angstrom": 10.786, "positions_angstrom": {"Al": [[10.52, 0.265, 4.627], [7.214, 8.942, 6.041]], "N": [[1.093, 8.572, 9.643], [8.115, 5.555, 6.343], [9.993, 6.244, 8.639], [3.408, 8.298, 7.84], [6.223, 3.589, 10.588], [0.933, 7.664, 6.904], [5.225, 0.984, 0.251], [6.055, 7.375, 0.186], [5.769, 10.042, 6.682], [5.539, 1.927, 8.248], [10.228, 1.311, 6.066], [5.938, 2.037, 5.836], [3.506, 8.43, 0.305], [5.7, 5.89, 4.627], [0.04, 9.311, 1.781], [6.159, 5.295, 1.889], [0.438, 9.314, 4.667], [9.145, 9.309, 6.352], [3.872, 5.573, 0.215], [8.275, 5.743, 0.231], [4.329, 7.318, 2.473], [9.467, 0.524, 0.428], [6.116, 7.526, 6.789], [5.295, 9.707, 2.223]], "O": [[7.822, 0.78, 7.103], [4.18, 3.438, 1.717], [0.398, 2.159, 9.895], [2.585, 9.304, 2.851], [9.827, 4.03, 4.854], [6.102, 1.33, 2.966], [3.043, 10.561, 9.662], [7.596, 9.696, 10.197], [9.96, 3.762, 7.372], [1.706, 3.805, 8.333], [7.579, 1.433, 9.74], [9.411, 0.328, 3.298], [3.386, 7.464, 5.132], [1.181, 0.514, 3.432], [3.244, 5.223, 3.621], [1.525, 4.265, 0.122], [7.758, 7.515, 9.011], [9.01, 3.227, 0.266], [8.217, 5.637, 3.59], [5.431, 9.042, 9.055], [7.068, 9.033, 4.324], [10.026, 6.862, 5.015], [9.672, 7.9, 0.015], [9.616, 0.012, 8.63], [7.568, 7.702, 2.21], [0.187, 2.184, 1.697], [7.589, 10.248, 1.895], [1.277, 3.421, 5.846], [3.642, 3.185, 6.773], [2.612, 0.913, 1.307], [6.888, 3.516, 3.841], [4.329, 2.882, 4.16], [1.887, 6.232, 9.196], [2.031, 2.963, 3.081], [5.721, 4.653, 7.105], [8.011, 4.41, 8.819], [3.098, 2.351, 9.987], [2.691, 5.641, 6.702], [1.241, 6.81, 0.895]], "Si": [[10.478, 8.267, 5.77], [10.132, 2.081, 0.342], [9.29, 0.148, 7.025], [1.061, 9.576, 3.16], [5.079, 8.703, 7.48], [6.072, 2.006, 9.852], [8.953, 6.811, 9.855], [4.181, 6.525, 4.007], [4.476, 7.065, 0.717], [5.961, 0.371, 1.698], [7.871, 4.188, 10.415], [9.379, 10.439, 1.861], [5.845, 2.35, 4.205], [6.372, 5.936, 6.29], [3.491, 0.945, 10.691], [10.484, 3.043, 6.013], [0.424, 8.208, 0.441], [5.086, 4.416, 0.818], [6.699, 5.068, 3.5], [6.796, 9.001, 2.79], [6.214, 0.833, 7.002], [5.218, 3.103, 7.007], [3.835, 8.87, 1.995], [1.682, 3.125, 9.751], [2.825, 8.934, 9.504], [2.135, 5.756, 10.74], [0.688, 7.192, 8.55], [2.616, 7.288, 6.604], [7.129, 6.521, 1.191], [6.679, 8.423, 9.805], [3.432, 3.705, 3.148], [1.557, 1.657, 2.315], [2.332, 4.074, 6.881], [8.554, 0.147, 9.841], [9.118, 5.512, 4.927], [9.03, 5.032, 7.73]]}}, "run_times": ["melt and quench on the learned potential PET-MAD-S 1.6 (with VASP's single points, to correct its pressure), 6 runs (98 to 101 atoms): 6,389 to 8,489 s each on 4 vCPUs (AMD EPYC).", "r²SCAN+rVV10 relaxation in VASP, 6 runs (98 to 101 atoms): 223 to 512 s each on 16 vCPUs (AMD EPYC).", "r²SCAN response to a field in VASP, 4 runs (98 to 101 atoms): 648 to 1,506 s each on 16 vCPUs (AMD EPYC).", "r²SCAN response to a field in VASP (again, by damped steps, as the Born charges had missed their sum rule), 2 runs (101 atoms): 1,867 to 2,035 s each on 16 vCPUs (AMD EPYC).", "r²SCAN+rVV10 force constants in VASP, 4 runs (98 to 101 atoms): 424 to 717 s each on 16 vCPUs (AMD EPYC).", "r²SCAN+rVV10 elastic constants in VASP, 6 runs (98 to 101 atoms): 532 to 1,091 s each on 16 vCPUs (AMD EPYC, Intel Xeon).", "HSE06 levels in VASP, 4 runs (98 to 101 atoms): 119 to 161 s each on 16 vCPUs (AMD EPYC).", "r²SCAN optical spectrum in VASP, 4 runs (98 to 101 atoms): 331 to 745 s each on 16 vCPUs (AMD EPYC, Intel Xeon)."]}